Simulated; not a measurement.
{"formula": "Bi2MoO6", "space_group": "P4_2/mnm", "property": "Bader charges", "method": {"name": "r²SCAN, with Bader's analysis of the density", "program": "our DFT code", "known_error": "In our tests on over 100 crystals, our DFT code's and VASP's mean charges of an element differed by 0.01 e in the median, and by about 0.3 e at most, in perchlorates, where our DFT code's match a calculation with all the electrons."}, "notes": ["A Bader charge is not an oxidation state: in a salt it's usually smaller, and in an alloy it also counts how the atoms share the space.", "Our own script averages the atoms' charges, and gives any maximum of the density on a bond between two like atoms of a non-metal or metalloid to those atoms.", "The values leave out spin–orbit coupling.", "The remaining notes are on the crystal's structure and ground state.", "With spin–orbit coupling a gap in r²SCAN is usually too narrow, so it needn't be nearer the real one than the gap without."], "caution": "The crystal's structure or ground state is in some doubt; see the notes after the results.", "structure": {"cell": {"a": 5.029, "c": 10.301}, "sites": [["Bi", "4e", 0, 0, 0.3359], ["Mo", "2a", 0, 0, 0], ["O", "4f", 0.2757, 0.2757, 0], ["O", "8j", 0.3189, 0.3189, 0.3623]], "relaxed_in": "r²SCAN", "starting_structure": "a calculated one from the Alexandria database"}, "values": {"mean_charges_e": {"Bi": 2.05, "Mo": 2.85, "O": -1.16}, "mean_basin_volumes_Å3": {"Bi": 17.8, "Mo": 8.7, "O": 14.3}}, "ground_state": {"method": "r²SCAN", "program": "our DFT code", "energy_above_hull_meV_per_atom": 152, "magnetic_order": "none"}, "notes_on_the_results": {"notes": ["The remaining notes are on the crystal's structure and ground state.", "The crystal lies 152 meV per atom above another structure of this formula, a measured one (COD 9011351) in space group Pca2_1.", "At its size, the gap in r²SCAN is typically 20 to 40% too narrow, by our tests, and can be under half the real one."]}, "run_times": {"this_property": ["Our DFT code, r²SCAN single point with Bader charges (18 atoms, 144 k-points): 29 s on 4 vCPUs (AMD EPYC)."]}}